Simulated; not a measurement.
{"formula": "Ti3W", "space_group": "Fm-3m", "property": "vacancy", "of": {"defect": "W vacancy", "charge": 0}, "method": {"name": "r²SCAN supercell, relaxed in a fixed cell", "program": "dft", "known_error": "In 25 pure metals the vacancy's energy was 0.3 eV from the measured one on average and up to 1.1 eV off; no alloy or metallic compound was checked, and of magnetic compounds only two oxides, whose O vacancies were 0.3 and 0.9 eV too high."}, "notes": ["It is in a ferromagnetic supercell of 64 atoms that repeats every 11.1 Å.", "In the compound the chemical potential of W is at most its element's, and wherever it is lower, the vacancy costs less by as much.", "The values leave out spin–orbit coupling.", "The remaining notes are on the crystal's structure and ground state.", "r²SCAN can give a metal moments that are too large, or that the real one lacks, and can choose the wrong order."], "caution": "Some of these results are doubtful; see the notes after them.", "structure": {"cell": {"a": 6.418}, "sites": [["Ti", "4a", 0, 0, 0], ["Ti", "8c", 0.25, 0.25, 0.25], ["W", "4b", 0.5, 0.5, 0.5]], "relaxed_in": "r²SCAN", "starting_structure": "an ordered model of a disordered alloy, made by putting other elements into a structure from the Materials Project or the Crystallography Open Database and relaxing it with the learned potential PET-OMat"}, "values": {"formation_energy_with_its_atom_put_in_its_element_eV": 1.92, "the_same_with_no_atom_moved_eV": 2.17, "element_as": "bcc W (space group Im-3m)", "change_of_net_moment_muB": 1.0}, "ground_state": {"method": "r²SCAN", "program": "dft", "energy_above_hull_meV_per_atom": 81, "magnetic_order": "ferromagnetic"}, "notes_on_the_results": {"notes": ["Relaxing moves the nearest atoms: 14 Ti by between 0.04 Å inwards and 0.16 Å outwards.", "A learned potential (PET-OMat) finds the crystal itself ready to distort, which may be its own error, so DFT started from the undistorted crystal. Other minima weren't looked for, and one may be lower.", "The remaining notes are on the crystal's structure and ground state.", "Another structure of this formula, one from Alexandria in space group P2_1/m, lies 12 meV per atom below the crystal."]}, "run_times": {"this_property": ["The learned potential PET-OMat, relaxations of a supercell with a vacancy (63 atoms, 1 defect position): 22 s on 16 vCPUs (AMD EPYC).", "r²SCAN relaxation in a fixed cell, 2 runs (3×3×3 k-mesh, spin-polarised): 66 s (64 atoms, 4 steps) and 72 s (63 atoms, 6 steps) on 16 vCPUs (AMD EPYC).", "r²SCAN single point, 2 runs (4 atoms, spin-polarised): 6 s (432 k-points) and 12 s (3,456 k-points) on 4 vCPUs (AMD EPYC).", "r²SCAN single point, 2 runs (63 atoms, spin-polarised): 39 s (3×3×3 k-mesh) and 2.6 min (6×6×6 k-mesh) on 16 vCPUs (AMD EPYC).", "Together these used 96 vCPU-minutes.", "Its runs, timed or not, include those on the perfect crystal, but not any shared ones behind its element's energy."]}}